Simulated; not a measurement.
{"formula": "Ag2SnSe2S", "space_group": "Cmc2_1", "property": "point defect", "of": {"defect": "Se vacancy"}, "method": {"name": "r²SCAN+rVV10 supercell at one k-point, searched from several starting structures in PBEsol, corrected for its size, and set against HSE06's band edges", "program": "VASP 6.6.1, with our DFT code for the band edges and the permittivity, and pydefect 0.10.1 for the correction", "known_error": "Seven anion vacancies' levels were 0.6 eV from measured ones on average; formation energies were 0.5 eV off for Schottky and Frenkel pairs, nearly all in halides, and a like calculation of neutral oxygen vacancies was 0.8 eV off."}, "notes": ["The remaining notes are on the crystal's structure and ground state.", "r²SCAN+rVV10 puts Cu's and Ag's filled d levels too high, so such a compound's gap is typically 0.6 to 1.1 eV too narrow, and can close."], "caution": "Some of these results are doubtful; see the notes after them.", "structure": {"cell": {"a": 12.493, "b": 7.324, "c": 6.826}, "sites": [["Ag", "8b", 0.1465, 0.1598, 0], ["Sn", "4a", 0, 0.3315, 0.4779], ["Se", "8b", 0.1699, 0.178, 0.3801], ["S", "4a", 0, 0.3517, 0.8466]], "relaxed_in": "r²SCAN+rVV10", "starting_structure": "a calculated one from the Alexandria database"}, "values": {"host_band_gap_eV": 0.81, "stable_charges": [0], "further_charges_may_be_stable": true, "transition_levels": [], "formation_energy_with_fermi_level_at_valence_band_top_eV": {"0": 0.92}, "formation_energy_with_fermi_level_in_mid_gap_eV": 0.92, "growth_for_these_energies": {"favours_the_defect": "most", "chemical_potentials_from_elements_at_0_K_eV": {"Se": -0.19}, "in_equilibrium_with": ["the phases into which the crystal would decompose, in its place", "solid SnSe₂ from the Materials Project", "solid Ag₈SnSe₆ from the Materials Project", "solid AgSnSe₂ from the Materials Project"]}, "opposite_growth": {"chemical_potentials_from_elements_at_0_K_eV": {"Se": -0.05}, "in_equilibrium_with": ["the phases into which the crystal would decompose, in its place", "solid SnSe₂ from the Materials Project", "solid Ag₈SnSe₆ from the Materials Project", "solid AgSe₂ (structure by analogy)"], "adds_to_formation_energy_eV": 0.14}}, "ground_state": {"method": "r²SCAN+rVV10", "program": "our DFT code", "energy_above_hull_meV_per_atom": 39, "magnetic_order": "none"}, "notes_on_the_results": {"notes": ["Charges from +2 to 0 were calculated, in a supercell of 48 atoms whose images lie 10.0 Å apart. There, at one mean-value k-point, away from Γ, VASP relaxed six defect structures with PBEsol, and then, with r²SCAN+rVV10, the best at each charge that the defect held. A relaxation stops, often at its first step in the second functional, once it is predicted to gain under 4 meV more in the first or 8 meV in the second, and that gain is counted. One that runs out of steps may have up to 50 meV left. The size correction (after Kumagai and Oba) uses a static permittivity of 10.4 to 13.2 by axis, from our DFT code's perturbation theory with r²SCAN. That functional gives this crystal a direct gap of only 0.35 eV, so the permittivity is a rough one, from a coarse k-mesh that avoids the points of high symmetry.", "Aligned by the mean electrostatic potential, HSE06's valence-band top lies 0.38 eV below r²SCAN+rVV10's, and its conduction-band bottom 0.22 eV above r²SCAN+rVV10's, whose gap is 0.21 eV with the supercell's settings. These values leave out spin–orbit coupling, which hardly changes the ground state's gap. Unless it is said below, a deep level stays put while those edges move, so its depth changes by that edge's shift.", "The defect is neutral at every Fermi level, with no level in the gap.", "At a charge of 0, its nearest Sn (at first 2.49 Å away) moves about 0.65 Å inwards, and its 3 nearest Ag (at first 2.61 to 2.71 Å away) move about 0.65 Å outwards.", "These energies put the crystal 39 meV per atom above its competing phases of other formulas, so it is taken as level with them, which narrows the chemical potentials' range or fixes them.", "No run was made at a negative charge, since the search stops where PBEsol shows no level of the defect's own for more electrons, so such a state isn't ruled out."]}, "run_times": {"this_property": ["Our DFT code, r²SCAN single point, 2 runs (12 atoms): 26 s (36 k-points) and 39 s (120 k-points) on 4 vCPUs (Intel Xeon).", "Our DFT code, r²SCAN single point with band energies (12 atoms, 72 k-points, bands at 84 k-points): 13 s on 16 vCPUs (AMD EPYC).", "Our DFT code, r²SCAN single point with band energies, 2 runs (12 atoms): 22 s (64 k-points, bands at 4 k-points) and 36 s (72 k-points, bands at 8 k-points) on 4 vCPUs.", "Our DFT code, HSE06 single point with band energies, 2 runs (12 atoms, 60 k-points): 3.0 min (bands at 1 k-point) and 5.2 min (bands at 5 k-points) on 16 vCPUs (AMD EPYC).", "Our DFT code, HSE06 single point (12 atoms, 60 k-points): 1.9 min on 16 vCPUs (AMD EPYC).", "Our DFT code, r²SCAN DFPT permittivity and Born charges with their ground state (12 atoms, 36 k-points): 4.1 min on 16 vCPUs (AMD EPYC).", "Our DFT code, r²SCAN DFPT Γ-point phonons with their ground state (12 atoms, 36 k-points): 16 min on 16 vCPUs (AMD EPYC).", "pydefect, finite-size charge corrections, 3 runs: 2 s each on 4 vCPUs (Intel Xeon), summing to 6 s.", "Its runs, timed or not, include those on the perfect crystal, and any on an element, but not those behind its hull of competing phases."]}}